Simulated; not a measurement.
{"formula": "KCa2YBr8", "space_group": "P2/m", "property": "effective masses", "method": {"name": "r²SCAN+rVV10 without spin–orbit coupling or phonons, as the bare bands' conductivity masses, averaged over each edge's carriers at 300 K", "program": "The DFT code and BoltzTraP2 26.3.1"}, "notes": ["A carrier's mass is the harmonic mean over directions.", "The distance to the next band is the least at one k-point, among the states within 0.1 eV of the edge.", "A density-of-states mass gives the effective density of states at 300 K, and can lie under the conductivity mass where a band isn't parabolic.", "Coordinates of k are in the reciprocal axes of the conventional cell.", "The remaining notes are on the crystal's structure and ground state.", "The gap of a halide in r²SCAN+rVV10 is typically 25 to 35% too narrow, by our tests."], "caution": "Some of these results are doubtful; see the notes after them.", "structure": {"cell": {"a": 6.555, "b": 8.845, "c": 6.947, "beta": 90.31}, "sites": [["K", "1a", 0, 0, 0], ["Ca", "2l", 0.5, 0.2465, 0.5], ["Y", "1b", 0, 0.5, 0], ["Br", "2m", 0.2621, 0, 0.6327], ["Br", "2n", 0.2507, 0.5, 0.6631], ["Br", "4o", 0.2505, 0.2794, 0.1577]], "relaxed_in": "r²SCAN+rVV10", "starting_structure": "a calculated one from the Alexandria database"}, "values": {"electron_mass_mₑ": 4.7, "electron_masses_by_direction_mₑ": {"at 17° from the normal to the ab plane": 2.2, "at 17° from a": 10, "along b": 11}, "electron_density_of_states_mass_mₑ": 5.7, "effective_density_of_conduction_states_at_300_K_per_cm3": 3.4e+20, "conduction_bottom_at": "zone-boundary point k = (0, 0, 0.5)", "distance_to_the_next_conduction_band_eV": 0.0, "hole_mass_mₑ": 7.5, "hole_masses_by_direction_mₑ": {"at 19° from a": 4.2, "at 19° from the normal to the ab plane": 9.7, "along b": 16}, "hole_density_of_states_mass_mₑ": 6.6, "effective_density_of_valence_states_at_300_K_per_cm3": 4.2e+20, "valence_top_at": "Γ", "distance_to_the_next_valence_band_eV": 0.09}, "ground_state": {"method": "r²SCAN+rVV10", "program": "dft", "energy_above_hull_meV_per_atom": 46, "magnetic_order": "none"}, "notes_on_the_results": {"on_the_method": {"known_error": "We have no test on bands as narrow as its electrons' and holes', whose masses depend strongly on the functional, and whose real carriers often hop as small polarons."}}, "run_times": {"this_property": ["r²SCAN+rVV10 single point with band energies, 5 runs (12 atoms, 24 k-points): from 8 s (bands at 48 k-points) to 22 s (bands at 320 k-points) on 16 vCPUs (Intel Xeon), summing to 75 s.", "BoltzTraP2, band interpolation and Boltzmann transport (12 atoms, 8 bands, 554 irreducible k-points): 6 s on 4 vCPUs (AMD EPYC).", "Together these used 20 vCPU-minutes."]}}